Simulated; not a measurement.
{"formula": "TiPdSn", "space_group": "P6_3/mmc", "property": "magnetic ground state among collinear orders", "method": {"name": "r²SCAN", "program": "dft", "known_error": "On metals with no moment on V to Ni or in an f shell in our tests, it told rightly whether a magnet has a net moment or is an antiferromagnet in 4 of 7, gave moments to 7 of 18 that have no magnetic order, and made weak magnets' moments several times too large. Its competing phases and elements may have used any of our builds. Put on one zero, their energies agreed within 0.13 meV per atom in nine of ten, but about one magnetic run in fifty ended in another state."}, "notes": ["The moments are spins alone, and a site's is that within a sphere whose radius is about 0.4 of its atom's shortest bond.", "The values with spin–orbit coupling rest on a further run, with no atom moved and the spins started along c. All the others leave it out."], "caution": "Some of these results are doubtful; see the notes after them.", "values": {"magnetic_order": "antiferromagnetic", "kind_of_order_is_decided_in_this_method": true, "net_moment_μB_per_formula_unit": 0.0, "site_moments_μB": {"Ti": [0.98, -0.98]}, "with_spin_orbit": {"sizes_of_spin_moments_μB": {"Ti": 0.97}}, "without_it_on_the_same_k_points": {"sizes_of_spin_moments_μB": {"Ti": 0.97}}, "list_of_orders": [{"order": "the ground state's order (spins opposed in none of the Ti–Ti pairs at 2.94 Å and 2/3 at 4.57 Å)", "energy_meV_per_magnetic_atom": -20}, {"order": "spins opposed in all of the Ti–Ti pairs at 2.94 Å and 2/3 at 4.57 Å (0.8 μB on Ti)", "energy_meV_per_magnetic_atom": -2.6}, {"order": "parallel spins", "energy_meV_per_magnetic_atom": 0}, {"order": "spins opposed in all of the Ti–Ti pairs at 2.94 Å and none at 4.57 Å (0.6 μB on Ti)", "energy_meV_per_magnetic_atom": 10.0}]}, "structure": {"cell": {"a": 4.572, "c": 5.871}, "sites": [["Ti", "2a", 0, 0, 0], ["Pd", "2c", "1/3", "2/3", 0.25], ["Sn", "2d", "1/3", "2/3", 0.75]], "relaxed_in": "r²SCAN", "starting_structure": "a calculated one from the Open Quantum Materials Database"}, "ground_state": {"method": "r²SCAN", "program": "dft", "energy_above_hull_meV_per_atom": 92}, "notes_on_the_results": {"notes": ["By their coarse meshes of k-points, the list's energies can be several meV off.", "The crystal's relaxation began in space group P6_3mc with 6 atoms in the primitive cell, and ended within 0.03 Å of the higher symmetry of space group P6_3/mmc.", "The crystal lies 92 meV per atom above another structure of this formula, one from the Materials Project in space group F-43m.", "Spins are parallel out to 2.94 Å, and opposed in 2/3 of the Ti–Ti pairs at 4.57 Å and in 2/3 at 5.43 Å. The spins form alternating (100) layers, 4.0 Å apart. Only some starts reach its moments, and DFT often gives such a metal moments that the real one lacks, so this one's may not be real.", "This is the lowest state found from 20 collinear starts. The list's distances and energies, per Ti, are from rougher runs with fewer k-points, on one structure close to the final one. With the two compared states relaxed and with the full k-points, this state lies 22 meV per Ti below parallel spins. The list leaves out further states, from +15.9 up.", "By our own fit to the orders' energies, the couplings compete. So a non-collinear order, which this search leaves out, may be lower.", "Parallel spins gain 8.1 meV per Ti over the state without moments, to which they first led, when they are relaxed from the opposed order's symmetrised structure and larger moments. That shifts atoms by up to 0.43 Å, and the gain includes any tilts or other moves that come with it. The comparison of the orders is with that state.", "In its magnetic order, a distortion strains the crystal by up to 0.6% and shifts atoms by up to 0.01 Å, which is averaged out in the structure that is given."]}}